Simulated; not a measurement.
{"formula": "NaMnInBr4", "space_group": "P2_1/m", "property": "electric field gradients and quadrupole couplings", "method": {"name": "r²SCAN+U+rVV10 (U = 1.7 eV on Mn)", "program": "dft", "known_error": "In our tests on 74 crystals, none a known magnet or with a U, 83 quadrupole couplings lay typically 10% from the measured ones, but small ones can be far off, and in four salts with nearly degenerate d orbitals Fe's Mössbauer splittings were mostly 1.6 to 3 times too large."}, "notes": ["The gradients are for atoms at rest. Vzz is the tensor's principal value of largest size. A coupling is the size of eQVzz/h, for the isotope's tabulated quadrupole moment Q (Stone, IAEA, INDC(NDS)-0833, 2021). A site's number counts its element's sites in the structure's order.", "Spin–orbit coupling is left out, which can move the gradients at and beside In. In our tests it moved some heavy elements' by next to nothing, and Bi's in Bi₂Se₃ by over half.", "The gradients are those of the magnetic state, whose order, uneven filling of the orbitals or slight distortion can give a site a gradient or an asymmetry that the structure's symmetry forbids. Where it makes a site's atoms differ, the largest is given. An NQR line leaves out the hyperfine field of that order, which would split it.", "The remaining notes are on the crystal's structure and ground state.", "In our tests on five chlorides and bromides, the gap in r²SCAN with a U was up to 1.5 eV too narrow.", "r²SCAN+U+rVV10 can choose the wrong magnetic order, or give one to a crystal that really has none."], "caution": "Some of these results are doubtful; see the notes after them.", "values": {"sites": {"Na": {"Vzz_1e21_V_per_m2": -0.46, "asymmetry": 0.64, "isotope": "23Na", "quadrupole_coupling_size_MHz": 1.15, "highest_NQR_line_MHz": 0.614}, "Mn": {"Vzz_1e21_V_per_m2": 1.4, "asymmetry": 0.97, "isotope": "55Mn", "quadrupole_coupling_size_MHz": 11.2, "highest_NQR_line_MHz": 2.97}, "In": {"Vzz_1e21_V_per_m2": -2.96, "asymmetry": 0.66, "isotope": "115In", "quadrupole_coupling_size_MHz": 55.2, "highest_NQR_line_MHz": 8.86}, "Br1": {"Vzz_1e21_V_per_m2": 18.1, "asymmetry": 0.15, "Vzz_axis": "towards a neighbouring Mn", "isotope": "79Br", "quadrupole_coupling_size_MHz": 135, "highest_NQR_line_MHz": 67.9}, "Br2": {"Vzz_1e21_V_per_m2": 16.5, "asymmetry": 0.09, "Vzz_axis": "towards a neighbouring Mn", "isotope": "79Br", "quadrupole_coupling_size_MHz": 123, "highest_NQR_line_MHz": 61.7}, "Br3": {"Vzz_1e21_V_per_m2": 8.16, "asymmetry": 0.24, "Vzz_axis": "towards a neighbouring Mn", "isotope": "79Br", "quadrupole_coupling_size_MHz": 60.9, "highest_NQR_line_MHz": 30.7}}}, "structure": {"cell": {"a": 7.051, "b": 7.345, "c": 8.708, "beta": 107.26}, "sites": [["Na", "2e", 0.2243, 0.25, 0.0605], ["Mn", "2e", 0.7666, 0.25, 0.1799], ["In", "2e", 0.229, 0.25, 0.5551], ["Br", "2e", 0.5364, 0.25, 0.9007], ["Br", "2e", 0.5729, 0.25, 0.3769], ["Br", "4f", -0.0117, 0.0076, 0.774]], "relaxed_in": "r²SCAN+U+rVV10 (U = 1.7 eV on Mn)", "starting_structure": "a calculated one from the Alexandria database"}, "ground_state": {"method": "r²SCAN+U+rVV10", "program": "dft", "energy_above_hull_meV_per_atom": 75, "magnetic_order": "antiferromagnetic"}, "notes_on_the_results": {"notes": ["By Löwdin's projections, Br1's p orbital along the axis of Vzz holds 1.75 electrons, and the two across it 1.93 each on average; Br2's p orbital along the axis of Vzz holds 1.75 electrons, and the two across it 1.90 each on average; Br3's p orbital along the axis of Vzz holds 1.82 electrons, and the two across it 1.87 each on average. These counts move charge from anions to cations, so they compare only between sites with like neighbours, and to about 0.03 electron. In our tests an imbalance of under 0.2 electron followed the gradient poorly.", "Where the asymmetry is near 1, Vzz's sign and axis say little."]}, "run_times": {"this_property": ["r²SCAN+U+rVV10 single point with electric field gradients (28 atoms, 48 k-points, spin-polarised): 80 s on 16 vCPUs (Intel Xeon).", "r²SCAN+U+rVV10 single point (28 atoms, 48 k-points, spin-polarised): 85 s on 16 vCPUs (Intel Xeon).", "Together these used 44 vCPU-minutes."]}}